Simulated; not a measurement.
{"what": "Modifying a surface, as before an etch: N replaced by 3 F, on AlN(0001), with three F for every four top Al atoms", "coverage": "2 exchanges in the cell, which is 2.0 per nm², or 1/6 for each (1×1) cell of the unreconstructed face", "series": "The coverage changes, through 1, 2, 3, 4 and 6 in the cell.", "method": "Plane-wave PAW DFT in our DFT code, with a smooth cutoff centred on 570 eV, a Γ-centred 2×2 mesh, a dipole correction, and Gaussian smearing of 0.02 eV, extrapolated to zero. Slabs and gases were relaxed in r²SCAN+rVV10. RPBE, rev-vdW-DF2 and HSE06 are single points on the r²SCAN+rVV10 structures and lattice, and of those only rev-vdW-DF2 has dispersion. The cell keeps the untreated lattice, so a modified layer can be strained. Energies have no zero-point, thermal or spin–orbit terms, and none is a barrier. Each slab's energy had a search for lower electronic states, spin-polarised ones included (a lighter one in HSE06). Each gas is the lowest of a few shapes, in each functional's own lowest spin, which needn't be the measured ground state.", "starting_surface": "Al₄₈F₉H₉N₄₈, over 100.1 Å². The slab was cut from the bulk crystal, with 4 bilayers, and H on three in four of the back's N atoms, which fills its bands. The lowest 2 bilayers and those H are held. The top's arrangement is the lowest in DFT of several that annealing with the learned potential PET-MAD-S proposed. The slab is undoped, so the field of the crystal's spontaneous polarisation isn't screened by carriers. Its lowest empty level lies at its back, which narrows its gap and can take an adsorbate's electron. In the pattern that was calculated for this cell, two F in three lean into uneven bridges.", "search": "Basin hopping with short anneals, on the learned potentials PET-MAD-XS and PET-MAD-S (1.6), which have no spin, tried 5,060 structures, with the added atoms on the surface, in its bonds and beneath it. From the lowest, 400 more were tried on another learned potential. The lowest structures on like materials and at a neighbouring coverage (after a further search) were also tried here, first on a learned potential. The surface's own atoms could move, but none was added or lost beyond the exchange, which fixes only the net composition. A structure didn't count if a molecule had come off, if two like added atoms had bonded, if one lay among the held atoms, or if it stood over 6 Å above the starting top. DFT calculated 20 of them and relaxed 18, with PET-MAD-S choosing the optimiser's steps. The lowest in this cell needn't be the real surface's form, nor one that it can reach.", "known_errors": "This surface's values haven't been checked against measurements. On elemental metals, r²SCAN+rVV10 overbound 14 measured adatoms by a mean 12% of their bonds (0.41 eV), and RPBE erred by 5%. Against nine measured enthalpies of reactions among main-group gases, the bare electronic energies were off by a mean 2% (0.16 eV) in r²SCAN+rVV10, 8% in RPBE, 5% in rev-vdW-DF2 and 2% in HSE06. Against four of tungsten's fluorides, which also lack spin–orbit coupling, r²SCAN+rVV10 overbound by a mean 7% (0.9 eV). Removal energies haven't been checked against measurements, and aren't etch rates. They can jump by several eV between coverages, with how well the hole heals. Of about 1,600 whose remaining atoms another calculation also reached, a fifth were over 10% lower with the rest in its lowest known form. RPBE's removal energies can be far below the others'. In one test each on Si, TiN and HfO₂, relaxing the slabs in RPBE at its own volume raised them by 1, 5 and 19% (up to 0.65 eV), which closed under a fifth of that difference. A second search, twice as hard and from another seed, ended over 0.05 eV a cell above or below the first in 3 of 78 plain overlayers, and in 33 of 76 rebuilt layers. Those 33 differed by a median 3% of the mean reaction energy (0.04 eV), and four by over 10%. On the same structures and one k-point, VASP differed from our DFT code by a mean 0.7% in both 173 reaction energies (0.01 eV) and 100 removal energies (0.03 eV). Lower structures can still have been missed. A rebuilt layer's shift of levels depends on the structure that its search ended in, which all the methods share. In 76 such layers a second search moved it by a mean 22% (0.24 eV) in r²SCAN+rVV10, and by up to 2 eV, with a change of sign. It moved 78 plain overlayers' shifts by a mean 4%, and seven of those by 0.05 to 0.5 eV.", "lowest_structure_in_r²SCAN+rVV10": "Back bonds broken in the cell, besides those of the atoms that were exchanged: 3 (2 of them to the starting surface's bridging OH, NHₓ or F). Added atoms that lie beneath a neighbour: 2. Atoms other than H, N, O, S and halogens that lie over 1.2 Å from the starting places that they best match: 1 Al (up to 4.0 Å; 1 lifted by over 1.5 Å, and at most 2.5).", "reaction_energies_eV (negative is downhill)": [{"reaction": "N(surface) + 3 HF(g) → 3 F(surface) + NH₃(g)", "mean_from_the_starting_surface": {"r²SCAN+rVV10": -4.71, "RPBE": -3.53, "rev-vdW-DF2": -4.1, "HSE06": -4.12}, "methods_on_its_sign": "they agree", "mean_from_1_to_2_in_the_cell": {"r²SCAN+rVV10": -4.84, "RPBE": -3.87, "rev-vdW-DF2": -4.29, "HSE06": -4.36}}, {"reaction": "N(surface) + 3/2 F₂(g) → 3 F(surface) + 1/2 N₂(g)", "mean_from_the_starting_surface": {"r²SCAN+rVV10": -12.15, "RPBE": -10.82, "rev-vdW-DF2": -11.39, "HSE06": -11.73}, "methods_on_its_sign": "they agree"}], "taking_off_an_atom": {"about": "The energy to take one atom of the surface into the gas, alone or with ligands from within 5 Å. PET-MAD-S ranked up to 12 unlike atoms that have enough within that reach, mostly with only their own and the nearest others, and DFT relaxed what the easiest of those left behind. That had no further search, so each value is an upper bound on its reaction's energy in this cell. A lone atom was taken from a modified site. Bonds and moves are net changes, since a like atom can drop into the hole. Only these products were tried.", "from_this_surface": [{"leaves_as": "AlF₃(g)", "its_unpaired_electrons_in_r²SCAN+rVV10": 0, "energy_eV": {"r²SCAN+rVV10": 3.92, "RPBE": 2.35, "rev-vdW-DF2": 3.33, "HSE06": 3.25}, "methods_on_the_sign": "they agree", "bonds_cut": {"Al–F": 4}, "its_ligands": "It had 3 of its 3 ligands, but by the net change it left 1 of those behind, and took 1 from other atoms.", "atoms_tried": 7, "largest_move_of_the_rest_Å": 0.66}]}, "the_modified_layer": {"about": "All in r²SCAN+rVV10, as means over each group. For the surface's own atoms, two numbers are the values before and after the modification. Bonds are judged by distance. A back bond joins two of the starting surface's atoms, other than H and terminal groups, and counts as broken once it's 25% longer or another atom has gone into it. ICOHP (more negative for a stronger covalent bond, and not a bond energy) and the bond order ICOBI come from our DFT code's own, still provisional projection, and compare only between bonds of the same elements. Bader's charges are left out where their basins are in doubt. Löwdin's depend on the projection, and show only trends. The starting surface already has atoms like the added ones, so which count as added, here and in the structure, goes only by matching their places, and differs from the net change. That also counts any contact that has only slipped across our limit for a bond, with hardly a move.", "added_atoms": [{"atoms": "3 F, bonded to 2 Al", "height_over_those_Å": 0.91, "Bader_charge_e": -0.9, "Löwdin_charge_e": -0.47, "F–Al": {"length_Å": 1.934, "range_Å": [1.74, 2.18], "ICOHP_eV": -4.62, "ICOBI": 0.37}}, {"atoms": "2 F, bonded to 2 Al, with at least one of those over 0.6 Å above it", "height_over_those_Å": 0.31, "Bader_charge_e": -0.93, "Löwdin_charge_e": -0.45, "F–Al": {"length_Å": 1.84, "range_Å": [1.75, 1.93], "ICOHP_eV": -4.96, "ICOBI": 0.36}}, {"atoms": "1 F, bonded to 1 Al", "height_over_those_Å": 1.61, "Bader_charge_e": -0.86, "Löwdin_charge_e": -0.51, "F–Al": {"length_Å": 1.617, "ICOHP_eV": -7.96, "ICOBI": 0.71}}], "net_change_in_the_count_of_F_atoms, by_their_bonds_to_atoms_other_than_H": {"F with 2": 6}, "lowest_and_highest_added_atom_over_the_starting_top_Å": [-2.64, 2.45], "mean_distance_to_the_nearest_like_added_atom_Å": {"F": 2.98}, "the_surface's_atoms": [{"atoms": "4 Al, bonded to 1 F of the added atoms", "rise_Å": 0.08, "Bader_charge_e": [2.51, 2.54], "change_of_Löwdin_charge_e": 0.12, "back_bonds_an_atom": {"before": 4.0, "kept": 3.0, "lost_in_the_exchange": 1.0}, "kept_back_bonds": {"to": "F, N", "length_Å": [1.878, 1.849], "ICOHP_eV": [-5.52, -5.78], "ICOBI": [0.566, 0.598]}}, {"atoms": "1 lifted Al, bonded to 1 F of the added atoms", "rise_Å": 2.51, "Bader_charge_e": [2.52, 2.63], "change_of_Löwdin_charge_e": 0.43, "back_bonds_an_atom": {"before": 5.0, "kept": 2.0, "broken": 1.0, "lost_in_the_exchange": 2.0}, "kept_back_bonds": {"to": "F", "length_Å": [2.12, 1.726], "ICOHP_eV": [-2.78, -5.81], "ICOBI": [0.243, 0.45]}}, {"atoms": "2 Al, bonded to 3 F of the added atoms", "rise_Å": 0.14, "Bader_charge_e": [2.52, 2.59], "change_of_Löwdin_charge_e": 0.14, "back_bonds_an_atom": {"before": 3.0, "kept": 2.0, "lost_in_the_exchange": 1.0}, "kept_back_bonds": {"to": "N", "length_Å": [1.923, 1.952], "ICOHP_eV": [-5.41, -5.11], "ICOBI": [0.599, 0.537]}}], "broken_back_bonds_in_the_cell": 3}, "levels_eV": {"about": "The edges are the highest filled and lowest empty levels on the mesh, from the vacuum over the top face. The whole slab's are often states of its untreated back, so the upper half's take only levels with a third or more of their weight above about the starting slab's middle, and can jump by 1 eV or more as a level crosses that share. They are a thin slab's, which may be surface states, and aren't the bulk's ionisation energy or electron affinity.", "edges": {"r²SCAN+rVV10": {"before": {"whole_slab": [-8.36, -4.85], "upper_half": [-8.36, -3.7]}, "after": {"whole_slab": [-7.03, -4.41], "upper_half": [-7.03, -2.78]}}, "HSE06": {"before": {"whole_slab": [-9.02, -5.02], "upper_half": [-9.02, -3.43]}, "after": {"whole_slab": [-7.7, -4.6], "upper_half": [-7.7, -2.74]}}}, "rise_of_the_vacuum_level_over_the_held_atoms'_potential": {"r²SCAN+rVV10": -0.44, "RPBE": -0.46, "rev-vdW-DF2": -0.46, "HSE06": -0.42}}, "other_structures": {"others_that_r²SCAN+rVV10_relaxed_to_within_0.01_to_0.2_eV_a_cell": 3, "some_with_other_sites_or_bonds (which needn't be the next lowest)": [{"r²SCAN+rVV10_energy_above_this_one_eV_a_cell": 0.02, "added_atoms": "3 F bonded to 2 Al, with at least one of those over 0.6 Å above it; 2 F bonded to 1 Al; 1 F bonded to 2 Al. Broken bonds of the surface's own: 3. New ones: 4."}]}, "structure": {"about": "Relaxed in r²SCAN+rVV10, in Cartesian Å, and without its 57 deepest atoms.", "cell": [[10.752, 0.0, 0.0], [-5.376, 9.311, 0.0], [0.0, 0.0, 30.0]], "added": ["F 0.17 6.51 15.25", "F 8.18 1.75 12.26", "F 4.52 8.95 12.21", "F 5.50 2.18 12.21", "F 6.52 1.68 10.16", "F 8.94 0.28 10.16"], "others": ["Al 0.13 6.43 13.64", "F -0.64 5.10 12.88", "F -0.70 7.71 12.83", "F 1.65 6.35 12.83", "F 3.93 4.50 12.68", "F -3.44 8.76 12.68", "F 2.65 2.00 12.47", "F 5.78 6.40 12.47", "F 7.67 4.49 12.41", "F 0.06 2.68 12.41", "Al 4.05 1.69 11.37", "Al 4.82 7.46 11.37", "Al 7.25 3.07 11.28", "Al 9.78 1.61 11.28", "Al 7.09 5.98 11.16", "Al 1.63 2.92 11.16", "Al -0.90 4.64 11.06", "Al 4.38 4.57 11.06", "Al -3.61 9.18 11.06", "Al -0.88 7.78 10.97", "Al 1.81 6.23 10.97", "N -1.85 6.20 10.56", "N 0.92 4.60 10.56", "N 3.62 6.27 10.53", "N 3.62 0.06 10.53", "N 0.80 1.38 10.45", "N 6.17 4.48 10.45", "N 0.81 7.62 10.43", "N -1.77 3.14 10.42", "N 3.44 3.11 10.38", "N -4.40 7.64 10.38", "Al 0.89 7.74 8.62", "Al -1.81 6.21 8.62", "Al 0.91 4.64 8.62", "Al 3.60 0.03 8.60", "Al 3.60 6.23 8.60", "Al 0.87 1.51 8.59", "Al 6.25 4.61 8.59", "Al -1.78 3.12 8.57", "Al 3.55 3.11 8.55", "Al -4.46 7.73 8.55", "Al 8.95 0.03 8.43", "Al 6.30 1.56 8.43", "N -0.88 4.68 7.97", "N -0.92 7.77 7.97", "N 1.81 6.20 7.97", "N 4.50 1.56 7.96", "N 4.48 7.78 7.96", "N -3.57 9.30 7.95", "N 4.46 4.67 7.95", "N 1.76 3.08 7.95", "N 7.16 6.17 7.95", "N 1.78 9.30 7.94", "N 7.18 3.11 7.92", "N -0.90 1.57 7.92"]}, "beyond_DFT": {"method": "The RPA is exact exchange and the random-phase approximation's correlation on PBEsol's orbitals, in our DFT code, as single points without spin on the r²SCAN+rVV10 structures, and rSE adds renormalised single excitations. The slabs have one shifted k-point, or 2×2 where that needed a large correction, and 10 Å or more of vacuum, and the response a cutoff of 200 eV, with our DFT code's own corrections for the mesh and that cutoff. A 2×2 mesh moved three such energies by at most 2%, and six with large corrections by 1 to 22% (about 0.02 eV at most). 400 eV moved three on Si(100) by about 1%. These values haven't been checked against measurements.", "k_mesh": "1×1", "reaction": "N(surface) + 3 HF(g) → 3 F(surface) + NH₃(g)", "mean_from_the_starting_surface_eV": {"RPA": -4.3, "RPA+rSE": -4.51}}, "run_times": ["r²SCAN+rVV10 relaxation of the starting surface in our DFT code, with other functionals' single points (114 atoms): 636 s on 16 vCPUs (Intel Xeon).", "r²SCAN+rVV10 relaxations of a gas in our DFT code, with other functionals' single points, 5 runs (2 to 4 atoms): 56 to 1,851 s each on 8 vCPUs (AMD EPYC).", "relaxations with the treatment undone, on the learned potential PET-MAD-S (1.6): 250 s on 16 vCPUs (AMD EPYC 9755).", "HSE06 single points in our DFT code, from r²SCAN+rVV10's states, 2 runs (114 to 118 atoms): 40 to 45 s each on one H100.", "basin hopping on the learned potentials PET-MAD-XS and PET-MAD-S (1.6), 3 runs (118 atoms): 1,259 to 1,639 s each on 16 vCPUs (Intel Xeon).", "random changes to structures, with no calculation, 2 runs: 9 to 11 s each on 4 vCPUs (AMD EPYC).", "relaxations with a learned potential, and not DFT, 4 runs (118 atoms): 2 to 34 s each on one shared H100.", "r²SCAN+rVV10 relaxations of a coverage's candidates in our DFT code, with other functionals' single points (118 atoms): 2,812 s on 16 vCPUs (AMD EPYC 9755).", "r²SCAN+rVV10 relaxations of the surfaces that products leave behind, in our DFT code, with other functionals' single points (114 atoms): 366 s on 16 vCPUs (AMD EPYC).", "the RPA on PBEsol's orbitals, in our DFT code, 2 runs (114 to 118 atoms): 42 to 43 s each on one H100.", "the RPA on PBEsol's orbitals, in our DFT code, 2 runs (2 to 4 atoms): 10 to 11 s each on one H200."]}